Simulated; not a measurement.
{"formula": "ZnPtTeO6", "space_group": "P4_2nm", "property": "band gap", "method": {"name": "HSE06, without phonons or spin–orbit coupling, but for the values that name the coupling", "program": "dft", "known_error": "We have no test on such crystals, and in our tests on nine compounds of Pd, Pt or Ir without moments, none an oxide, fluoride or chloride, HSE06 missed the measured gap by 0.3 eV on average, either way."}, "notes": ["The change that spin–orbit coupling makes to the gap is from HSE06 made self-consistent with it."], "caution": "The crystal's structure or ground state is in some doubt; see the notes after the results.", "values": {"band_gap_eV": 2.21, "gap_type": "direct", "valence_top_at": "A", "conduction_bottom_at": "A", "least_direct_gap_eV": 2.21, "band_gap_with_spin_orbit_eV": 2.25, "gap_type_with_spin_orbit": "indirect", "least_direct_gap_with_spin_orbit_eV": 2.29}, "structure": {"cell": {"a": 4.613, "c": 9.292}, "sites": [["Zn", "2a", 0, 0, 0], ["Pt", "2a", 0, 0, 0.3327], ["Te", "2a", 0, 0, 0.6683], ["O", "4c", 0.1882, 0.1882, 0.5041], ["O", "4c", 0.1928, 0.1928, 0.8275], ["O", "4c", 0.2003, 0.2003, 0.1671]], "relaxed_in": "r²SCAN", "starting_structure": "a guess, made by putting other elements into another crystal's structure, and relaxing or resizing it with learned potentials"}, "ground_state": {"method": "r²SCAN", "program": "dft", "energy_above_hull_meV_per_atom": 0, "band_gap_eV": 0.97, "band_gap_with_spin_orbit_eV": 1.01, "magnetic_order": "none"}, "notes_on_the_results": {"notes": ["The remaining notes are on the crystal's structure and ground state.", "Learned potentials relaxed some other structures of this formula and put them higher, and DFT didn't calculate them, so one may still be lower."]}, "run_times": {"this_property": ["HSE06 single point with band energies, 2 runs (18 atoms): 14 s (16 k-points, bands at 2 k-points) and 20 s (64 k-points, bands at 1 k-point) on 16 vCPUs (AMD EPYC).", "HSE06+SOC single point with band energies (18 atoms, 16 k-points, bands at 2 k-points): 90 s on 16 vCPUs (AMD EPYC).", "Together these used 33 vCPU-minutes."]}}